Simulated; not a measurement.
{"fragment": "CHC(C)CH(O)CC", "formula": "C6H2O", "face": "Ir(100)", "about": "Part of a network of reactions for the thermal atomic layer deposition of Ir on itself. The slab was cut from the crystal at rev-vdW-DF2's lattice (a = 3.859 Å), and is 7.7 Å thick, with its lowest 60% of atoms held. In rev-vdW-DF2 its surface energy is 22% above that of the lowest face that was tried, (111). In rev-vdW-DF2's tests of this slab with Cl, CO and an adatom, a finer k-mesh than the energies' moved an energy of adsorption by up to 0.009 eV (0.5%), a wider cell (where the site was the same) by 0.02 eV (0.9%), and more held layers by 0.06 eV (3.3%), where the percentages are of those energies' mean size. This face is as it was cut. A real clean Ir(100) takes on a denser, nearly hexagonal top layer, which many adsorbates undo, and which wasn't calculated.", "method": "Plane-wave PAW DFT. rev-vdW-DF2 made the structures and vibrations, from starts that learned potentials proposed, and r²SCAN+rVV10, optB88-vdW and RPBE are single points on those structures. optB88-vdW is close kin to rev-vdW-DF2, so their agreement shows little, and RPBE has no dispersion, so it binds large fragments too weakly. A star marks what is adsorbed. Each fragment is alone in its cell on a clean face, where a film that grows is crowded and rough. Energies are electronic, with no zero-point energy unless they say so. The slab is Ir80, with its lowest 48 atoms held, in a cell of 1.19 nm² by 25 Å, with a dipole correction. Its k-mesh is 2×2 shifted for structures and 3×3 shifted for energies, which are extrapolated from a Gaussian smearing of 0.2 eV. Each energy had a search for lower electronic states. rev-vdW-DF2's also tested for a magnet, and the other methods have spin only where it found one. Free molecules and solids were relaxed in rev-vdW-DF2 too, in cells and meshes of their own, and each method has one cutoff for them and the slab. Atoms count as bonded within 1.22 times the sum of their covalent radii plus 0.1 Å, and hollows of different stacking aren't told apart. Wavenumbers are with the slab held still, so by the reduced mass the stretch of a bond to one of its atoms is too low, by up to about half where that atom is much the lighter.", "search": "The learned potential PET-MAD relaxed 112 starts, which were made by docking it at random sites. It then tried 96 changes to the lowest. Another learned potential relaxed 144 more starts. DFT relaxed 2 of the proposed structures.", "known_errors": ["Against 9 binding energies of H, O and small molecules on Ru, Rh and Ir, derived from measurements, the mean absolute error was 0.33 eV (29% of the mean size) in rev-vdW-DF2, 0.49 (43%) in r²SCAN+rVV10, 0.33 (29%) in optB88-vdW and 0.29 (25%) in RPBE. In rev-vdW-DF2, all of them were too strong. RPBE's error is mostly that of NH₃ and two alkanes, which it binds too weakly or not at all. In rev-vdW-DF2, 7 differences between them of over 0.2 eV (0.61 on average) were 25% off, and 100% had the right sign. So rev-vdW-DF2 missed our pass mark (0.2 eV and 25%, with differences under 50% off and 85% right in sign). Trends between faces are barely tested. No measured case had a halogen, a precursor or a large ligand, or was on Mo or a compound.", "A random 75 early fragments were searched again, about three times as hard and from another seed. In rev-vdW-DF2 that found a state over 0.1 eV lower (3% of a mean formation energy) in 6 of them, by at most 0.8 eV. The larger ones among them had had about 50 to 65 starts on PET-MAD, where later ones have 112."], "first_starts_that_became_something_else_on_PET-MAD": {"CHC(C)CHO* + C2*": 10, "CCCHO* + CHCC*": 7, "CHC(C)C(O)CC* + H*": 4, "cyclo[C(CH(CC)(O))CCH]*": 3, "others": 16}, "formation_energy_eV": {"reaction": "6 CH4(g) + H2O(g) → CHC(C)CH(O)CC* + 12 H2(g)", "rev-vdW-DF2": 8.14, "r²SCAN+rVV10": 8.77, "optB88-vdW": 8.34, "RPBE": 10.62, "range": "2.48 eV, 28% of their mean size (0.63 eV without RPBE)", "signs": "agree"}, "in_rev-vdW-DF2": {"bonded": "C to 4 Ir; C to 2 Ir (×3); O to 1 Ir; C to 1 Ir", "bonds_to_the_slab_Å": {"C1–Ir(s)": [2.07, 2.11, 2.42, 2.43], "C2–Ir(s)": [2.03, 2.14], "O5–Ir(s)": [2.12], "C6–Ir(s)": [2.19], "C7–Ir(s)": [1.93, 1.94], "C8–Ir(s)": [2.05, 2.19]}, "own_bonds_Å": {"C1–C2": 1.42, "C2–C3": 1.55, "C3–H4": 1.1, "C3–O5": 1.44, "C3–C6": 1.58, "C6–C7": 1.45, "C6–C8": 1.44, "C8–H9": 1.09}, "bader_charge_e": -1.38, "bader_charges_e": {"C1": -0.31, "C2": -0.28, "C3": 0.54, "H4": 0.07, "O5": -0.89, "C6": -0.08, "C7": -0.29, "C8": -0.22, "H9": 0.08}, "work_function_eV": {"clean": 5.81, "with_it": 5.29}, "d_band_centre_of_the_bonded_atoms_when_clean_eV": -2.02, "largest_move_of_a_slab_atom_Å": 0.35, "wavenumbers_cm-1": "200 210 278 326 346 374 405 448 467 495 538 588 607 631 705 790 816 821 861 1045 1146 1190 1193 1233 1263 2945 3044", "poses_and_their_eV_above_it_on_the_structures_mesh": [["C to 4 Ir; C to 2 Ir (×3); O to 1 Ir; C to 1 Ir", 0.0], ["C to 2 Ir (×4); O to 1 Ir; C to 1 Ir", 0.04]], "structure_Å": "C1 0.00 0.00 1.19; C2 -0.03 -1.38 1.52; C3 0.61 -2.53 2.34; H4 0.41 -2.48 3.42; O5 0.13 -3.80 1.86; C6 2.13 -2.48 1.91; C7 2.66 -3.66 1.27; C8 2.92 -1.29 1.70; H9 2.81 -0.40 2.32; Ir(s) 1.50 -1.51 0.04; Ir(s) 1.36 1.16 0.07; Ir(s) -1.40 -1.60 0.04; Ir(s) -1.34 1.13 0.10; Ir(s) 1.29 -4.54 0.25; Ir(s) 4.11 -4.27 0.13; Ir(s) 4.21 -1.49 0.11"}, "run_times": ["a search for a fragment's poses with the learned potential PET-MAD (89 atoms): 729 s on 16 vCPUs (AMD EPYC).", "relaxations with a learned potential, and not DFT (89 atoms): 22 s on one shared H100.", "rev-vdW-DF2 relaxation of a slab, 3 runs (80 to 89 atoms): 58 to 197 s each on 16 vCPUs (AMD EPYC, Intel Xeon).", "rev-vdW-DF2 single point on a slab, with a search for lower electronic states, 4 runs (80 to 89 atoms): 29 to 933 s each on 16 vCPUs (AMD EPYC, Intel Xeon).", "r²SCAN+rVV10 single point on a slab, with a search for lower electronic states, 2 runs (80 to 89 atoms): 193 to 470 s each on 16 vCPUs (AMD EPYC, Intel Xeon).", "optB88-vdW single point on a slab, with a search for lower electronic states, 2 runs (80 to 89 atoms): 49 to 119 s each on 16 vCPUs (AMD EPYC).", "RPBE single point on a slab, with a search for lower electronic states, 2 runs (80 to 89 atoms): 56 to 108 s each on 16 vCPUs (AMD EPYC, Intel Xeon).", "rev-vdW-DF2 force constants of an adsorbate by finite differences in the DFT code, 2 runs (89 atoms): 909 to 1,234 s each on 16 vCPUs (Intel Xeon)."]}